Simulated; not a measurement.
{"formula": "BaPdSi", "space_group": "P2_13", "property": "surface energy and work function", "of": {"face": "(1 0 0)", "termination": "Si, with Ba at 0.12 Å beneath it as cut"}, "method": {"name": "r²SCAN on a slab", "program": "dft", "known_error": "In our r²SCAN tests, work functions were 0.2 eV too low on average and up to 0.7 (37 faces of 16 crystals), and five elements' mean surface energies within 21% of measurement; compounds' are untested."}, "notes": ["The surface stress is rough: in our test on one face of a metal, it went from 0.8 to 1.9 N/m with the mesh and the thickness.", "The cut breaks 8.9 Ba–Pd (3.11 to 3.45 Å), 8.9 Ba–Si (3.52 Å) and 4.5 Pd–Si (2.40 Å) bonds per nm², for the two new faces together.", "The slab is bare and stoichiometric. A learned potential (PET-OMat) chose its cut and starting positions, from which r²SCAN relaxed it. A reconstruction may have been missed, and no other thickness was tried."], "caution": "The crystal's structure or ground state is in some doubt; see the notes after the results.", "structure": {"cell": {"a": 6.702}, "sites": [["Ba", "4a", 0.1132, 0.1132, 0.1132], ["Pd", "4a", 0.845, 0.845, 0.845], ["Si", "4a", 0.4047, 0.4047, 0.4047]], "relaxed_in": "r²SCAN", "starting_structure": "a calculated one from the Materials Project", "slab": {"atoms": 24, "thickness_A": 13.4, "surface_cell": {"a": 6.7, "b": 6.7, "gamma": 90.0}}}, "values": {"surface_energy_J_per_m2": 1.01, "work_function_eV": 2.96, "tensile_surface_stress_averaged_over_directions_N_per_m": 0.6, "outer_atoms_move_out_from_slab_middle_A": {"Si": -0.12}}, "ground_state": {"method": "r²SCAN", "program": "dft", "energy_above_hull_meV_per_atom": 0, "magnetic_order": "none"}, "notes_on_the_results": {"notes": ["Another cut of this face gives 0.97 J/m².", "The remaining notes are on the crystal's structure and ground state.", "Learned potentials relaxed some other structures of this formula and put them higher, and DFT didn't calculate them, so one may still be lower."]}, "run_times": {"this_property": ["The learned potential PET-OMat, first guess at the structure, which DFT may not use (12 atoms): 9 s on 4 vCPUs (AMD EPYC).", "The learned potential PET-OMat, screening and relaxations of candidate slabs, 3 runs (at most 112 atoms): from 58 s (1 face) to 4.3 min (8 faces) on 16 vCPUs (AMD EPYC), summing to 6.7 min.", "r²SCAN relaxation in a fixed cell, 5 runs (cell with vacuum, 5 steps): from 25 s (36 atoms, 16 k-points) to 66 s (24 atoms, 36 k-points) on 16 vCPUs (AMD EPYC), summing to 4.1 min.", "r²SCAN single point, 7 runs: from 31 s (12 atoms, 810 k-points) to 65 s (36 atoms, 54 k-points, cell with vacuum) on 16 vCPUs (AMD EPYC), summing to 5.0 min.", "r²SCAN single point (12 atoms, 612 k-points): 3.0 min on 4 vCPUs (AMD EPYC).", "Together these used 4.4 vCPU-hours.", "These runs were for 5 cuts of its faces together."]}}